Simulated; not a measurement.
{"formula": "NaLa2OsO6", "space_group": "P2_1/c", "property": "surface energy and band edges", "of": {"face": "(0 0 1)", "terminations": ["O, with 2 La at 0.15 Å beneath it as cut", "O, with O at 0.10 Å and NaOs at 0.50 Å beneath it as cut"]}, "method": {"name": "r²SCAN on a slab", "program": "dft"}, "notes": ["The cut breaks 17.9 La–O (2.42 to 2.90 Å), 3.0 Na–O (2.27 Å) and 3.0 Os–O (1.97 Å) bonds per nm², for the two new faces together.", "The slab's two sides differ, so its energy and stress are their means, and any pair of numbers is in the order of the terminations.", "The slab is bare and stoichiometric. A learned potential (PET-OMat) chose its cut.", "The values leave out spin–orbit coupling.", "The remaining notes are on the crystal's structure and ground state.", "With spin–orbit coupling a gap in r²SCAN is usually too narrow, so it needn't be nearer the real one than the gap without.", "The magnetic orders were compared without spin–orbit coupling, which is strong on Os, and can change which is lowest.", "r²SCAN can choose the wrong magnetic order, or give one to a crystal that really has none."], "caution": "Some of these results are doubtful; see the notes after them.", "structure": {"cell": {"a": 5.619, "b": 5.951, "c": 9.771, "beta": 124.52}, "sites": [["Na", "2a", 0, 0, 0], ["La", "4e", 0.2311, 0.0641, 0.7476], ["Os", "2d", 0.5, 0, 0.5], ["O", "4e", 0.1638, 0.176, 0.4511], ["O", "4e", 0.269, 0.7215, 0.4383], ["O", "4e", 0.3765, 0.0425, 0.269]], "relaxed_in": "r²SCAN", "starting_structure": "a measured one from the Crystallography Open Database", "slab": {"atoms": 120, "thickness_A": 24.2, "surface_cell": {"a": 8.19, "b": 8.19, "gamma": 93.3}}}, "values": {"mean_surface_energy_J_per_m2": null, "ionisation_energy_eV": null, "electron_affinity_eV": null}, "ground_state": {"method": "r²SCAN", "program": "dft", "energy_above_hull_meV_per_atom": 0, "magnetic_order": "antiferromagnetic"}, "notes_on_the_results": {"notes": ["As cut, the slab has an electric field inside, from a polar cut or from charge that passes between its sides, and it wasn't relaxed. Another termination of this face needn't have one. Such a field tilts a slab's levels, and makes its energy depend on its thickness. So its figures are unreliable, and none is given as a value.", "The remaining notes are on the crystal's structure and ground state.", "The ground state's band edges weren't searched for again with spin–orbit coupling, so its gap with that may be too wide.", "Without a U, the gap in r²SCAN of a compound with moments on an open d shell can be several times too narrow."], "on_the_method": {"known_error": "None applies, since it gives no value."}}, "run_times": {"this_property": ["The learned potential PET-OMat, first guess at the structure, which DFT may not use (40 atoms): 10 s on 4 vCPUs (AMD EPYC).", "The learned potential PET-OMat, screening and relaxations of candidate slabs, 5 runs: from 1.9 min (at most 96 atoms, 1 face) to 14 min (at most 200 atoms, 8 faces) on 16 vCPUs, summing to 27 min.", "r²SCAN relaxation in a fixed cell, 8 runs (spin-polarised, cell with vacuum): from 91 s (80 atoms, 4 k-points, 6 steps) to 3.2 min (120 atoms, 6 k-points, 7 steps) on 16 vCPUs, summing to 18 min.", "r²SCAN single point, 19 runs (spin-polarised): from 13 s (40 atoms, 30 k-points) to 6.1 min (120 atoms, 9 k-points, cell with vacuum) on 16 vCPUs, summing to 36 min.", "r²SCAN single point (120 atoms, 49 k-points, spin-polarised, cell with vacuum): 5.4 min on 32 vCPUs (AMD EPYC).", "r²SCAN single point with band energies, 5 runs (spin-polarised): from 11 s (40 atoms, 16 k-points, bands at 1 k-point) to 7.8 min (120 atoms, 12 k-points, bands at 17 k-points, cell with vacuum) on 16 vCPUs (AMD EPYC), summing to 24 min.", "HSE06 single point with band energies (40 atoms, 16 k-points, bands at 1 k-point, spin-polarised): 50 s on 32 vCPUs (Intel Xeon).", "HSE06 single point, 4 runs (80 atoms, 4 k-points, spin-polarised, cell with vacuum): 4.2 to 9.8 min each on 16 vCPUs, summing to 24 min.", "Together these used 38 vCPU-hours.", "These runs were for 6 cuts of its faces together."]}}